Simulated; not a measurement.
{"formula": "NaCl", "space_group": "Fm-3m", "property": "sound speeds, the Debye temperature, and rough estimates of the thermal conductivity", "method": {"name": "Christoffel's equation for sound, starting from the crystal as relaxed in r²SCAN", "program": "VASP 6.6.1", "run_in": "r²SCAN", "by_quantity": ["Debye temperature, longitudinal speed of sound, transverse speed of sound: r²SCAN, from the elastic constants"], "in_general": "The elastic constants, from strained cells in the ground state's own method, give the speeds and the Debye temperature. Cahill's model gives the conductivity of a glass, and Slack's formula a rough one for the crystal, with no scattering calculated and the anharmonicity guessed from Poisson's ratio. In our test on 51 measured crystals, with r²SCAN's elastic constants, Slack's was typically off by a factor of 2.6, either way. The ground state's own program gives the stresses. Our own scripts fit the elastic constants to them, and apply the published formulas.", "as_run": ["VASP left the PAW compensation charge out of the functional (LNOAUGXC), except in each run's rough start in PBEsol.", "The strained cells have a finer grid for the orbitals than the relaxation had (PREC = Accurate)."]}, "values": {"longitudinal_sound_speed_of_a_polycrystal_in_km/s": 4.8, "shear_sound_speed_of_a_polycrystal_in_km/s": 2.8, "Debye_mean_of_the_sound_speeds_in_km/s": 3.08, "highest_sound_speed_in_any_direction_in_km/s": 5.22, "lowest_sound_speed_in_any_direction_in_km/s": 2.49, "acoustic_impedance_of_a_polycrystal_in_MRayl": 10.6, "Debye_temperature_from_the_elastic_constants_in_K": 327, "least_lattice_thermal_conductivity_at_300_K_by_Cahill's_model_in_W/(m_K)": 0.68, "lattice_thermal_conductivity_at_300_K_by_Slack's_formula_in_W/(m_K)": 9.0}, "structure": {"cell": {"a": 5.592}, "sites": [["Na", "4a", 0, 0, 0], ["Cl", "4b", 0.5, 0.5, 0.5]], "relaxed_in": "r²SCAN", "starting_structure": "a measured one from the Crystallography Open Database"}, "notes_on_the_results": {"notes": ["Sound, from the elastic constants by VASP's r²SCAN: in a polycrystal 4.80 km/s lengthwise and 2.80 in shear, from a bulk modulus of 27.7 GPa, a shear modulus of 17.2 GPa and a density of 2.20 g/cm³. Its acoustic impedance is 10.6 MRayl.", "The three waves' speeds in km/s are 5.22, 2.49 and 2.49 along a. Over all directions they range from 2.49 to 5.22.", "Debye temperature: 327 K, from a mean speed of 3.08 km/s, which is over the single crystal's directions and weights the slowest waves most.", "Cahill's model gives 0.68 W/(m K) at 300 K for the conductivity that its lattice would have as a glass, which is roughly the least that it could have.", "Slack's formula gives 9 W/(m K) at 300 K, for 2 atoms in the primitive cell and a Grüneisen parameter of 1.47, which is only guessed from Poisson's ratio, 0.24. No scattering of phonons was calculated.", "VASP left the PAW compensation charge out of the functional (LNOAUGXC), except in each run's rough start in PBEsol. The crystal was first relaxed again with that setting, which made its volume 0.9% larger. This calculation doesn't test the error that LNOAUGXC itself brings.", "The strained cells have a finer grid for the orbitals than the relaxation had (PREC = Accurate).", "Each strained cell's stress is from a further run on its relaxed atoms, which was restarted until that stress changed by under 0.004 GPa."]}, "run_times": {"this_calculation": ["VASP, r²SCAN single point for the elastic constants, 4 runs (2 atoms): from 27 s (5×5×5 k-mesh, light settings) to 3.7 min (432 k-points, restarted until its stress was steady) on 4 vCPUs, summing to 7.9 min.", "The learned potential PET-OMat, finite-difference Hessian to precondition DFT's relaxation for the elastic constants, 3 runs (2 atoms): 1 to 12 s each on 4 vCPUs (AMD EPYC), summing to 14 s.", "VASP, r²SCAN relaxation for the elastic constants (2 atoms, 5×5×5 k-mesh, 3 steps): 2.5 min on 4 vCPUs (AMD EPYC).", "VASP, r²SCAN relaxation in a fixed cell for the elastic constants, 2 runs (2 atoms, 432 k-points, 1 step): 1.9 to 2.0 min each on 4 vCPUs (Intel Xeon).", "Together these used 58 vCPU-minutes."]}}